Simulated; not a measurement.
{"formula": "SrNb8O14", "space_group": "Pbam", "property": "a calculation that gave no result", "of": {"calculation": "a search for hops corrected by DFT", "settings": {"ion": "O", "by": "vacancy", "directions": 1}}, "method": {"name": "a search for hops corrected by DFT, for the crystal as relaxed in r²SCAN", "program": "UPET 0.3.1, and the DFT code"}, "caution": "The crystal's structure or ground state is in some doubt; see the notes after the results.", "structure": {"cell": {"a": 9.255, "b": 10.281, "c": 5.949}, "sites": [["Sr", "2a", 0, 0, 0], ["Nb", "4g", 0.1195, 0.335, 0], ["Nb", "4h", 0.117, 0.8371, 0.5], ["Nb", "8i", 0.1253, 0.5767, 0.2313], ["O", "2b", 0, 0, 0.5], ["O", "2d", 0, 0.5, 0.5], ["O", "4g", 0.2365, 0.1514, 0], ["O", "4h", 0.233, 0.6802, 0.5], ["O", "8i", 0.0057, 0.7537, 0.2466], ["O", "8i", 0.2393, 0.9136, 0.2468]], "relaxed_in": "r²SCAN", "starting_structure": "a measured one from the Crystallography Open Database"}, "ground_state": {"method": "r²SCAN", "program": "dft", "energy_above_hull_meV_per_atom": 0, "magnetic_order": "none"}, "notes_on_the_results": {"notes": ["No barrier is given for O by vacancies, since DFT didn't settle the saddle in 10 steps from the learned potential's structure. The search ran in the learned potential PET-OMat, in a supercell of 92 atoms that repeats every 11.0 Å, with the crystal's lattice held. The vacancy is made by removing O²⁻, against a uniform background charge. As the potential relaxes it in this supercell, without DFT, the vacancy is lowest at O4. It is 1.04 eV higher at O1, 1.35 eV higher at O3, 1.52 eV higher at O5 and 1.57 eV higher at O6. Energies are counted from the vacancy's lowest form, and the potential's values, in the same supercell, are in brackets. Those values and all of the potential's other figures below come from structures that the potential relaxed and DFT didn't. The vacancy's hops calculated in r²SCAN are one from O4 to O5, of 2.70 Å, with its saddle at 1.52 eV (2.26); one from O4 to O5, of 3.02 Å, at 3.45 eV (2.40). DFT's steps broke off before they had settled the saddle at 3.45 eV, so that energy is only the last step's, and is no result. The potential's own energies, on structures that it relaxed and DFT didn't, give 2.40 eV in this supercell. DFT has no energy for the saddle that limits the path, so none of its figures counts as a value. Within one search, any second potential only recalculates the energies, with no atom moved, and its figures aren't given here.", "The remaining notes are on the crystal's structure and ground state.", "In r²SCAN, a gap as narrow as this crystal's is often half the real one, or less."]}, "run_times": {"this_calculation": ["The learned potential PET-MAD, relaxations and nudged elastic bands for a vacancy's hops, then single points of the smaller cell in PET-OMat (91 atoms, at least 13 paths, minima and saddles relaxed again with 275 atoms): 20 min on 16 vCPUs (AMD EPYC).", "The learned potential PET-OMat, relaxations and nudged elastic bands for a vacancy's hops, then single points of the smaller cell in PET-MAD (91 atoms, at least 8 paths, minima and saddles relaxed again with 275 atoms): 33 min on 16 vCPUs (AMD EPYC).", "The learned potential PET-OMat, finite-difference Hessian to precondition DFT's steps, 3 runs (91 atoms): 77 to 83 s each on 4 vCPUs (AMD EPYC), summing to 4.0 min.", "r²SCAN single point, 19 runs (91 atoms, 4 k-points, charged cell): 16 to 32 s each on 16 vCPUs (AMD EPYC), summing to 6.5 min.", "Together these used 16 vCPU-hours."]}}